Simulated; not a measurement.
{"formula": "MoI2", "space_group": "Cmce", "property": "relaxed structure and ground state", "method": {"name": "LDA", "program": "dft", "in_general": "The crystal is relaxed with density functional theory in a plane-wave PAW code, using LDA, the local density approximation, with spin. DFT starts from a learned potential's guess (PET-MAD or PET-OMat) where that lies near the starting structure, and from the starting structure too where the guess goes far. A few collinear magnetic orders are tried wherever a moment survives, and the relaxation keeps the starting symmetry unless such an order lowers it. All this is at 0 K, for perfectly ordered crystals, without zero-point energy, spin–orbit coupling, a Hubbard U or long-range dispersion forces.", "caveats": ["Spin–orbit coupling, which is left out, may narrow this gap. In our tests on 207 iodides, pooled over methods from PBE and r²SCAN to hybrids and G₀W₀, it took 0.2 eV off the gap in the median, and up to 0.5.", "Its PAW files were made for PBE, and in tests two programs' LDA formation energies typically differed by 0.01 eV per atom, and by 0.02 in oxides."]}, "values": {"volume_Å3_per_atom": 32.87, "density_g_per_cm3": 5.89, "formation_energy_eV_per_atom": -0.388, "band_gap_eV": 1.66, "least_direct_gap_eV": 1.68, "magnetic_order": "none"}, "structure": {"cell": {"a": 15.482, "b": 12.362, "c": 12.364}, "sites": [["Mo", "8d", 0.1205, 0, 0], ["Mo", "8f", 0, 0.0661, 0.1362], ["Mo", "8f", 0, 0.1363, 0.934], ["I", "8d", 0.3002, 0, 0], ["I", "8f", 0, 0.1504, 0.3494], ["I", "16g", 0.1247, 0.073, 0.79], ["I", "16g", 0.125, 0.21, 0.0728]], "relaxed_in": "LDA", "starting_structure": "a measured one from the Crystallography Open Database", "before_relaxation": {"space_group": "Cmce", "cell": {"a": 15.803, "b": 12.562, "c": 12.562}, "sites": [["Mo", "8d", 0.1193, 0, 0], ["Mo", "8f", 0, 0.0654, 0.1356], ["Mo", "8f", 0, 0.1357, 0.9347], ["I", "8d", 0.2968, 0, 0], ["I", "8f", 0, 0.1505, 0.3492], ["I", "16g", 0.1233, 0.0736, 0.7915], ["I", "16g", 0.1237, 0.2086, 0.0733]]}}, "measured": ["Measured at an unlisted temperature: a = 15.803 Å, b = 12.562 Å and c = 12.562 Å (Zhurnal Neorganicheskoi Khimii 26, 1964, 1981; COD 1529547). The relaxed volume is 5.1% smaller. In the measured cell, the relaxed fractional coordinates put every atom within 0.06 Å of its measured place."], "notes_on_the_results": {"notes": ["Relaxed MoI₂: space group Cmce, 36 atoms in the primitive cell, 32.87 Å³ per atom, 5.89 g/cm³", "Neighbours: Mo1, Mo2 and Mo3 have 4 Mo at 2.64 to 2.65 Å and 5 I at 2.74 to 2.84 Å. I1 has 1 Mo at 2.78 Å. I2 has 2 Mo at 2.84 Å (133° apart). I3 and I4 have 3 Mo at 2.74 to 2.75 Å.", "The strongest bonds, judged by their lengths, form layers, and the shortest contact between those is I–I at 3.87 Å.", "DFT ends in this structure both from the starting structure and from a learned potential's guess.", "Formation energy: −0.388 eV per atom, from bcc Mo (space group Im-3m) and solid I₂ (space group Cmce).", "Magnetism: no moments survive from a start with parallel spins.", "Band gap (LDA): 1.66 eV, indirect, from a point near k = (0, 0.49, 0.33) to the zone-boundary point k = (0.5, 0.5, 0.5). At their nearest, the two edges' k-points lie 0.22 Å⁻¹ apart. The least direct gap is 1.68 eV, at a point near k = (0, 0.49, 0.33). Spin–orbit coupling, which is left out, may narrow this gap. In our tests on 207 iodides, pooled over methods from PBE and r²SCAN to hybrids and G₀W₀, it took 0.2 eV off the gap in the median, and up to 0.5. Here k is in the reciprocal axes of the conventional cell."]}, "run_times": {"this_calculation": ["The learned potential PET-MAD, first guess at the structure, which DFT may not use (36 atoms): 13 s on 4 vCPUs (Intel Xeon).", "LDA single point, 2 runs (36 atoms, 8 k-points, spin-polarised): 40 s each on 4 vCPUs (AMD EPYC).", "LDA relaxation, 3 runs (36 atoms): from 11 s (8 k-points, 5 steps) to 63 s (8 k-points, 6 steps) on 16 vCPUs, summing to 1.7 min.", "LDA single point with band energies, 3 runs (36 atoms, 8 k-points): from 14 s (bands at 11 k-points) to 50 s (bands at 32 k-points) on 16 vCPUs, summing to 1.8 min.", "Together these used 61 vCPU-minutes."]}}